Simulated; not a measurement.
{"formula": "Y3Sc2Ag3", "space_group": "Immm", "property": "relaxed structure and formation energy", "method": {"name": "r²SCAN", "program": "dft", "known_error": "On alloys and other crystals with few anions or none in our tests, it missed measured formation enthalpies by 0.05 eV per atom and volumes by 1.5% on average. Its competing phases and elements may have used any of our builds. Put on one zero, their energies agreed within 0.13 meV per atom in nine of ten, but about one magnetic run in fifty ended in another state."}, "notes": ["A learned potential took the relaxation's first steps, and DFT finished it. No distortion of lower symmetry was looked for, except any that an order of spins or orbitals brings, so the crystal may be unstable against one.", "The hull is built from a list of measured and predicted phases of these elements, in the same method. Most of those were relaxed by a learned potential and then loosely by DFT, which in a few left the potential's cell as it was.", "In our tests the cohesive energies of 22 transition metals missed by 0.4 eV per atom on average, and a compound carries its elements' errors in proportion.", "The states at the Fermi level are averaged over about 0.1 eV.", "A label such as Y1 counts that element's sites, in the structure's order.", "The formation energy is relative to hcp Y (ferromagnetic in r²SCAN, unlike the real metal; the moments lower that metal by about 40 meV per Y atom), hcp Sc (ferromagnetic in r²SCAN, unlike the real metal; the moments lower that metal by about 40 meV per Sc atom) and fcc Ag.", "Our list of phases has no other structure of this formula, so none was compared."], "structure": {"cell": {"a": 3.571, "b": 5.129, "c": 21.085}, "sites": [["Y", "2a", 0, 0, 0], ["Y", "4j", 0.5, 0, 0.3771], ["Sc", "4i", 0, 0, 0.2326], ["Ag", "2c", 0.5, 0.5, 0], ["Ag", "4j", 0.5, 0, 0.1241]], "relaxed_in": "r²SCAN", "before_relaxation": {"source": "a calculated one from the Alexandria database", "space_group": "Immm", "cell": {"a": 3.574, "b": 5.147, "c": 21.177}, "sites": [["Y", "2a", 0, 0, 0], ["Y", "4j", 0.5, 0, 0.3758], ["Sc", "4i", 0, 0, 0.2339], ["Ag", "2c", 0.5, 0.5, 0], ["Ag", "4j", 0.5, 0, 0.1242]]}}, "values": {"formation_energy_eV_per_atom": -0.219, "energy_above_hull_meV_per_atom": 23, "cohesive_energy_eV_per_atom": 3.85, "band_gap_eV": 0.0, "states_at_fermi_level_per_eV_per_atom": 0.92, "unenhanced_sommerfeld_coefficient_mJ_per_K2_per_mol_of_atoms": 2.16, "density_g_per_cm3": 5.85, "volume_Å3_per_atom": 24.14, "magnetic_order": "none", "dimensions_of_bonding": 3, "is_polar": false, "nearest_neighbours_Å": {"Sc–Ag": 2.9, "Y–Ag": 3.12}, "neighbours": {"Y1": "8 Ag (4 at 3.12 and 4 at 3.17 Å) and 6 Y (2 at 3.57 and 4 at 3.65 Å)", "Y2": "6 Ag (4 at 3.13 and 2 at 3.15 Å), 4 Sc (2 at 3.45 and 2 at 3.53 Å) and 4 Y (2 at 3.57 and 2 at 3.65 Å)", "Sc": "2 Ag at 2.90 Å (76° apart), 6 Sc (4 at 3.21 and 2 at 3.57 Å) and 4 Y (2 at 3.45 and 2 at 3.53 Å)", "Ag1": "8 Y (4 at 3.12 and 4 at 3.15 Å) and 6 Ag (2 at 3.57 and 4 at 3.66 Å)", "Ag2": "2 Sc at 2.90 Å, 6 Y (4 at 3.13 and 2 at 3.17 Å) and 4 Ag (2 at 3.57 and 2 at 3.66 Å)"}, "lowest_mixture_of_other_formulas": [{"formula": "YAg", "space_group": "Pm-3m", "share_of_atoms": 0.75, "formation_energy_eV_per_atom": -0.323, "structure_is_from": "the Materials Project"}, {"formula": "Sc", "share_of_atoms": 0.25}], "energy_above_that_mixture_meV_per_atom": 23}, "notes_on_the_results": {"notes": ["No lower state came from starting with parallel or opposed spins."]}, "run_times": {"relaxation_and_ground_state": ["The learned potential PET-MAD, first guess at the structure, which DFT may not use (8 atoms): 11 s on 4 vCPUs (AMD EPYC).", "r²SCAN single point, 14 runs (8 atoms): from 11 s (240 k-points, light settings) to 40 s (160 k-points, spin-polarised, light settings) on 4 vCPUs (AMD EPYC), summing to 4.9 min.", "r²SCAN single point, 5 runs (16 atoms, spin-polarised, light settings): from 16 s (100 k-points) to 30 s (80 k-points) on 16 vCPUs, summing to 1.8 min.", "r²SCAN relaxation, 2 runs (8 atoms): 10 s (192 k-points, 5 steps) and 12 s (512 k-points, 4 steps) on 16 vCPUs (AMD EPYC).", "r²SCAN single point with band energies (8 atoms, 336 k-points, bands at 229 k-points): 15 s on 16 vCPUs (AMD EPYC).", "Together these used 59 vCPU-minutes."]}}